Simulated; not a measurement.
{"material": "amorphous Sn₆₅Zn₃₅ oxide", "nominal_atomic_percent": {"O": 62.26, "Sn": 24.53, "Zn": 13.21}, "how_its_cells_were_made": "The learned potential PET-MAD-S 1.6 cooled 6 melts of about 98 atoms (starting temperature 3200 to 4000 K) at 72 to 210 K/ps, with its pressure corrected to DFT's, to 45% of their starting temperature, and then to 300 K in a few ps. VASP, in r²SCAN+rVV10 without spin, then relaxed each glass's atoms and volume at 0 K. Springs kept the hot anions from pairing. So fast a quench leaves more disorder than a real glass has, and the composition may really crystallise or unmix.", "cell": "Number 2 of 6. One cell's values scatter about the glass's.", "atoms_in_the_cell": {"O": 61, "Sn": 24, "Zn": 13}, "structure": {"method": "A learned potential's quench, last relaxed in r²SCAN+rVV10 by our DFT code.", "cubic_cell_side_angstrom": 10.609, "positions_angstrom": {"O": [[0.32, 6.31, 6.09], [2.49, 4.81, 6.69], [1.67, 1.26, 3.65], [8.26, 0.16, 1.63], [6.95, 2.3, 0.4], [4.45, 1.94, 5.52], [5.43, 10.52, 0.76], [2.43, 9.2, 2.84], [7.53, 4.09, 5.45], [9.93, 3.51, 7.14], [3.99, 8.87, 8.43], [2.3, 3.49, 9.4], [9.89, 2.71, 9.59], [6.94, 1.4, 3.83], [7.62, 9.91, 5.44], [4.5, 0.48, 3.24], [4.78, 9.71, 5.8], [8.58, 6.46, 3.87], [5.14, 3.13, 2.61], [1.49, 2.25, 6.23], [8.28, 3.98, 2.49], [0.2, 5.57, 9.07], [8.65, 6.0, 7.68], [7.33, 1.29, 6.99], [5.4, 5.45, 3.89], [5.43, 4.75, 10.54], [5.02, 8.24, 3.3], [6.63, 7.09, 5.85], [9.52, 7.55, 1.17], [9.31, 8.65, 8.88], [2.2, 0.91, 8.39], [4.74, 1.77, 8.89], [5.99, 6.64, 8.35], [7.28, 3.86, 8.32], [10.31, 0.36, 7.11], [6.75, 6.22, 1.88], [10.24, 2.12, 1.64], [2.89, 4.0, 4.12], [0.28, 4.34, 4.1], [6.6, 9.57, 8.0], [1.4, 8.09, 8.52], [1.8, 7.01, 0.7], [0.13, 9.95, 0.8], [7.11, 8.4, 10.59], [2.77, 9.64, 10.58], [8.31, 0.27, 9.59], [9.51, 1.57, 4.6], [0.26, 4.91, 1.41], [3.1, 5.99, 9.29], [4.99, 4.61, 6.79], [8.26, 5.42, 10.46], [2.81, 1.51, 1.3], [2.86, 6.58, 3.99], [3.91, 7.33, 6.09], [2.95, 4.76, 1.54], [4.79, 7.31, 0.61], [7.52, 8.8, 2.99], [9.53, 8.44, 6.44], [2.0, 9.67, 5.78], [0.5, 7.08, 3.2], [10.24, 9.64, 4.09]], "Sn": [[10.01, 7.59, 4.72], [10.3, 7.2, 7.88], [6.5, 6.51, 10.29], [8.5, 10.06, 7.45], [6.67, 7.18, 3.83], [9.12, 4.43, 8.9], [6.04, 0.65, 5.54], [8.93, 5.76, 1.81], [8.95, 9.2, 0.18], [4.92, 5.05, 1.85], [3.18, 7.78, 10.07], [5.43, 8.22, 7.13], [1.59, 5.4, 2.94], [1.65, 5.13, 10.45], [8.43, 10.5, 3.65], [3.86, 5.41, 5.32], [8.81, 1.71, 0.36], [6.89, 5.3, 6.91], [0.61, 0.59, 5.23], [3.6, 10.28, 1.62], [3.43, 8.58, 4.49], [2.25, 9.66, 7.78], [3.5, 2.17, 3.64], [0.78, 4.24, 6.0]], "Zn": [[0.95, 0.8, 1.78], [8.47, 2.57, 6.16], [3.43, 1.97, 7.17], [3.66, 4.54, 8.26], [6.09, 8.83, 1.59], [6.12, 1.42, 1.95], [9.78, 3.02, 3.24], [6.08, 0.2, 9.47], [6.82, 3.64, 3.75], [3.12, 1.84, 10.04], [5.99, 3.13, 9.55], [0.79, 8.34, 1.7], [0.43, 1.95, 8.12]]}}, "density": {"method": "The volume that VASP's r²SCAN+rVV10 gave after the learned potential's quench.", "known_error": "It was 4% from the measured density (root mean square) in 45 oxide glasses and dense films.", "g_per_cm3": 6.5}, "thermal_conductivity": {"method": "Calculated by the harmonic theory of Allen and Feldman, in r²SCAN+rVV10 without spin, by our plane-wave PAW DFT code. That relaxed the cell's atoms again at its volume, to 0.003 eV/Å, and found its force constants by perturbation theory, at 500 eV and Γ. They were interpolated to 4×4×4 wavevectors, with the long-ranged forces of the Born charges. A mode's diffusivity sums its couplings to the others by the heat flux, and we gave that sum's delta function a Gaussian's standard deviation of 1.1 meV, which is four spacings of the lower half of the modes. The modes have Bose–Einstein statistics, and the structure is frozen at every temperature. Anharmonicity, the long free paths of sound waves, any electrons' heat and a film's interfaces are left out.", "known_error": "It usually reads low, and it failed its check on films. For about 55 bulk oxide glasses at room temperature, it gave a median 0.8 of the measured value, and 0.65 to 1.1 for eight in ten. About a quarter of those were measured as diffusivities, which we multiplied by our own heat capacities. For 19 oxide and nitride films the median was 0.8 too, but that range was 0.5 to 1.6, and it predicted the changes between one laboratory's films no better than assuming none. In–Zn and In–Ga–Zn oxides read 0.45 to 0.75, and no oxide of Hf or Zr could be checked. Other temperatures are nearly unchecked, and the cold values can be much lower still, as Si₃N₄'s was at 100 K.", "at_300_k_w_per_m_k": 0.848, "along_x_y_and_z_at_300_k_w_per_m_k": [0.886, 0.815, 0.844], "by_temperature_w_per_m_k": {"100 K": 0.469, "150 K": 0.619, "200 K": 0.724, "250 K": 0.797, "300 K": 0.848, "400 K": 0.911, "500 K": 0.945, "600 K": 0.966}}, "dielectric_response": {"method": "Perturbation theory in r²SCAN+rVV10 by our DFT code, on a shifted 2×2×2 mesh, with the ions' part from the harmonic modes at Γ. One soft mode can dominate that part in a cell.", "known_error": "These weren't themselves checked against measurements. In 356 oxide cells both constants were a median 2% above those of a method in VASP, whose static constant erred by about 25% against measured oxides. That one was 1.6 to 1.8 times too high for five of nine films with much La or Zr, and only 0.4 to 0.6 of the four highest measured constants, those of Nb₂O₅, SrTa₂O₆, LaLuO₃ and a bismuth borate.", "electronic_dielectric_constant": 4.42, "static_dielectric_constant": 15.8, "mean_born_charges_e": {"O": -2.09, "Sn": 4.1, "Zn": 2.25}}, "notes_on_the_results": {"remarks": ["1 of the 6 melts showed Bragg peaks at first, and ended amorphous only when cooled again, faster."]}, "run_times": ["r²SCAN+rVV10 relaxation, perturbation theory with a field and Allen–Feldman sums in our DFT code (98 atoms): 506 s on 16 vCPUs (AMD EPYC)."]}